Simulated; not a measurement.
{"formula": "ZrSiO4", "space_group": "I4_1/amd", "property": "a dopant's or impurity's charge states, levels and formation energy", "of": {"defect": "interstitial Ar"}, "series": ["Guests between the atoms in ZrSiO4 (I4_1/amd)", "Ar between the atoms in different crystals"], "results": {"r²SCAN": {"method": {"name": "r²SCAN supercell at one k-point, searched from several starting structures in PBEsol, corrected for its size, and set against HSE06's band edges, with the energies of the states that are stable or nearly so from a larger supercell of 252 atoms", "program": "VASP 6.6.1 for the supercells and the alignment of the band edges, and our DFT code for the host's permittivities, gap in HSE06 and competing phases, with our own scripts for the search, the relaxations and the size correction", "known_error": "As it's run here, against 10 measured levels of interstitials (all in Si or Ge), this method was 0.08 eV off on average, or 7% of the gap (18% at worst), where guessing mid-gap is 27% off. Any that it didn't find in the gap (2) count as at its edge. That passed our mark. The tests of the method as it's run here weren't blind: the calculation, and our rules for which values count, were refined after results on those cases had been seen, though nothing was fitted to them. Formation energies were checked only for 8 interstitial 3d metals in Si, and were 0.43 eV (16%) from measured ones on average, and mostly too low.", "formation_energies": "They are VASP's, all lowered by 0.04 eV, which is our DFT code's difference from it on single points at a charge of 0, each with its own elements. That is because VASP's PAW files here are lighter."}, "values": {"host_band_gap_in_HSE06_eV": 6.45, "stable_charges": [2, 0], "further_charges_may_be_stable": true, "transition_levels": [{"charges": "+2/0", "above_valence_band_eV": 1.62, "below_conduction_band_eV": 4.83}], "formation_energy_with_fermi_level_at_valence_band_top_eV": {"+2": 4.27, "+1": 6.24, "0": 7.51}, "formation_energy_with_fermi_level_in_mid_gap_eV": 7.51, "growth_for_these_energies": {"favours_the_defect": "most", "chemical_potentials_from_elements_at_0_K_eV": {"Ar": 0.0}, "in_equilibrium_with": ["elemental Ar"]}, "capture_of_a_carrier": {"charge_before": 2, "captures": "electron", "zero_phonon_line_eV": 4.48, "relaxation_energy_eV": null, "mean_phonon_energy_meV": null, "huang_rhys_factor": null, "classical_barrier_to_nonradiative_capture_eV": null, "emission_peak_if_radiative_eV": null, "emission_width_at_300_K_eV": null}}, "bader_charges": {"method": "Bader's partition of r²SCAN's density in our DFT code, on VASP's structures and spins, in units of e. They are usually much smaller than formal charges.", "by_the_cell's_charge": {"+2": {"guest": 0.0, "nearest_neighbours": [{"element": "Zr", "count": 2, "mean_charge": 2.75, "in_the_perfect_crystal": 2.77}, {"element": "Si", "count": 2, "mean_charge": 3.31, "in_the_perfect_crystal": 3.32}, {"element": "O", "count": 10, "mean_charge": -1.45, "in_the_perfect_crystal": -1.52}]}, "0": {"guest": -0.05, "nearest_neighbours": [{"element": "Zr", "count": 2, "mean_charge": 2.74, "in_the_perfect_crystal": 2.77}, {"element": "Si", "count": 1, "mean_charge": 3.3, "in_the_perfect_crystal": 3.32}, {"element": "O", "count": 6, "mean_charge": -1.52, "in_the_perfect_crystal": -1.52}]}, "−1": {"guest": -0.12, "nearest_neighbours": [{"element": "Zr", "count": 3, "mean_charge": 2.61, "in_the_perfect_crystal": 2.77}, {"element": "Si", "count": 3, "mean_charge": 3.3, "in_the_perfect_crystal": 3.32}, {"element": "O", "count": 6, "mean_charge": -1.53, "in_the_perfect_crystal": -1.52}]}, "−2": {"guest": -0.05, "nearest_neighbours": [{"element": "Zr", "count": 1, "mean_charge": 2.7, "in_the_perfect_crystal": 2.77}, {"element": "Si", "count": 2, "mean_charge": 2.6, "in_the_perfect_crystal": 3.32}, {"element": "O", "count": 5, "mean_charge": -1.46, "in_the_perfect_crystal": -1.52}]}}}, "second_code": {"method": "Our DFT code repeated the stable states in r²SCAN as single points on VASP's structures and spins, with its own PAW files and its own energies of the elements. It then searched each for a lower electronic state, with the spin free and the atoms held. The structures, the band edges, any change in a larger supercell and any hydrogen-like estimate are taken from the first calculation, so those aren't checked.", "levels_above_valence_band": {"(+2/0)": {"VASP_eV": 1.62, "dft_eV": 1.66, "difference_as_percent_of_the_gap": 0.6}}, "formation_energy_from_the_elements_in_mid_gap": {"VASP_eV": 7.55, "dft_eV": 7.51, "difference_as_percent": -0.5}, "search_by_charge": {"+2": "It found no state more than 0.05 eV lower.", "0": "It found no state more than 0.05 eV lower.", "−1": "It found no state more than 0.05 eV lower.", "−2": "It found no state more than 0.05 eV lower."}}, "g0w0": {"method": "Our DFT code ran G₀W₀ from r²SCAN, without spin–orbit coupling, on the host's own cell, with a k-mesh of 3×3×3, and on the defect's closed shells, with the supercell's 96 sites and one k-point. A closed shell's quasiparticle gives the level with the atoms held, and our own code corrects that for the cell's size, taking its charge as a point. VASP's energy of the relaxation that follows is added where an electron leaves, and subtracted where one arrives. A level that takes several electrons at once is the mean of its steps. These levels weren't converged in the cell's size or checked against measurements, and a d or f level can depend strongly on the functional from which G₀W₀ starts.", "host's_gap_eV": 7.19, "levels": {"(+2/0)": {"r²SCAN's_level_as_percent_of_HSE06's_gap": 25, "G₀W₀'s_level_above_its_valence_band_eV": 1.85, "as_percent_of_its_gap": 26, "steps": [{"from_charge": 2, "to_charge": 1, "G₀W₀'s_level_with_the_atoms_held_eV": 6.25, "r²SCAN's_relaxation_energy_eV": 3.54, "change_in_a_larger_supercell_eV": -0.07, "doubt": "With the atoms held in the first supercell, the carrier may be mixed with its band, so this relaxation energy isn't settled, and the level is less sure."}, {"from_charge": 0, "to_charge": 1, "G₀W₀'s_level_with_the_atoms_held_eV": 0.33, "r²SCAN's_relaxation_energy_eV": 0.78, "change_in_a_larger_supercell_eV": -0.04}]}}}}, "HSE06": {"method": {"name": "HSE06 supercell at one k-point, with the atoms relaxed from where r²SCAN left them after a search in PBEsol, and corrected for its size, with r²SCAN's changes of energy in a larger supercell of 252 atoms", "program": "Our DFT code, after the semilocal runs in VASP 6.6.1, with our own scripts for the search, the relaxations and the size correction", "known_error": "As it's run here, against 9 measured levels of interstitials (all in Si or Ge), this method was 0.13 eV off on average, or 12% of the gap (28% at worst), where guessing mid-gap is 26% off. Any that it didn't find in the gap (2) count as at its edge. That missed our pass mark, since it lacked over a fifth of the levels. It gave no value for 1 more. The tests of the method as it's run here weren't blind: the calculation, and our rules for which values count, were refined after results on those cases had been seen, though nothing was fitted to them."}, "values": {"host_band_gap_eV": 6.46, "stable_charges": null, "transition_levels": [{"charges": "+2/0", "above_valence_band_eV": 1.73, "below_conduction_band_eV": 4.73}, {"charges": "0/-1", "above_valence_band_eV": null, "below_conduction_band_eV": null}, {"charges": "-1/-2", "above_valence_band_eV": null, "below_conduction_band_eV": null}]}}, "DD-RSH-CAM": {"method": {"name": "DD-RSH-CAM supercell at one k-point, with the atoms relaxed from where r²SCAN left them after a search in PBEsol, and corrected for its size, with r²SCAN's changes of energy in a larger supercell of 252 atoms", "program": "Our DFT code, after the semilocal runs in VASP 6.6.1, with our own scripts for the search, the relaxations and the size correction", "known_error": "As it's run here, against 9 measured levels of interstitials (all in Si or Ge), this method was 0.23 eV off on average, or 20% of the gap (54% at worst), and mostly too high, where guessing mid-gap is 26% off. Any that it didn't find in the gap (2) count as at its edge. That missed our pass mark, since it lacked over a fifth of the levels. It gave no value for 1 more. The tests of the method as it's run here weren't blind: the calculation, and our rules for which values count, were refined after results on those cases had been seen, though nothing was fitted to them."}, "values": {"host_band_gap_eV": 8.0, "stable_charges": null, "transition_levels": [{"charges": "+2/0", "above_valence_band_eV": 2.83, "below_conduction_band_eV": 5.17}, {"charges": "0/-1", "above_valence_band_eV": null, "below_conduction_band_eV": null}, {"charges": "-1/-2", "above_valence_band_eV": null, "below_conduction_band_eV": null}]}}}, "agreement": "This defect has no settled list of stable charges in HSE06 or DD-RSH-CAM, so the functionals aren't compared on those, or on whether it has donor or acceptor levels. The one level that can be compared is (+2/0): r²SCAN, HSE06 and DD-RSH-CAM put it 25%, 27% and 35% of the way up their gaps, and differ by 10% of the gap. Levels that aren't settled in HSE06 and DD-RSH-CAM are left out of this comparison, and may differ more. These results aren't independent: the hybrids start from r²SCAN's structures and spins, or from each other's, and try no other charge, and r²SCAN takes HSE06's band edges.", "formation_energy_from_the_elements_in_mid_gap": {"about": "The guest comes from its element at 0 K, and any atom that it replaces returns to its own, so no compound limits their chemical potentials. The Fermi level is in the middle of HSE06's gap, and each method has its own lowest charge there. The elements have r²SCAN's structures and magnetic orders in each method, but for weak moments and moves worth under 0.05 eV, and any change that r²SCAN found in a larger supercell is added in each. Unless it's noted otherwise, the r²SCAN and rev-vdW-DF2 values are VASP's, shifted by our DFT code's difference from it on single points in r²SCAN. The HSE06 value comes from the same code and supercells as its levels, with no dispersion forces. The rev-vdW-DF2 value comes from single points in VASP on r²SCAN's structures and spins, at each charge within 0.5 eV of the lowest in r²SCAN. HSE06's and rev-vdW-DF2's formation energies haven't been checked against measurements.", "r²SCAN": {"program": "VASP, shifted towards our DFT code", "charge": 0, "energy_eV": 7.51}, "HSE06": {"program": "our DFT code", "charge": 0, "energy_eV": 7.69, "by_charge_with_fermi_level_at_valence_band_top_eV": {"+2": 4.24, "0": 7.69}}, "rev-vdW-DF2": {"program": "VASP, shifted towards our DFT code", "charge": 0, "energy_eV": 7.03}, "agreement": {"on_the_sign": "they agree", "spread_eV": 0.66, "spread_as_percent_of_the_mean_size": 9}}, "explaining_quantities": {"about": "These are for the first supercell, and the charges that came out stable, except those whose energy is only an estimate. Each functional relaxes from the last one's structure, and stops once it's predicted to gain under 8 meV more (16 in r²SCAN, after its first step), so distances may be a few hundredths of an Å off its own minimum, or still the last one's. One k-point can split bonds that should be equal, by as much as 6% for a soft centre in a narrow gap, and so a splitting of that size doesn't show a real distortion. A guest's move off its site may be false too. Orbitals are Kohn–Sham ones at the supercell's one k-point, which misses the band edges, and count from that functional's own valence-band top with no correction for the cell's charge, so they aren't transition levels. The nearest atoms needn't all be bonded.", "host_band_edges_on_r²SCAN's_structure_with_the_mean_potentials_aligned": {"r²SCAN": {"valence_band_top_eV": 0.0, "conduction_band_bottom_eV": 5.23}, "HSE06": {"valence_band_top_eV": -0.82, "conduction_band_bottom_eV": 5.63}}, "host_static_permittivity_in_r²SCAN_principal_values": [11.9, 12.6, 12.6], "r²SCAN": {"moments_and_shares": "within VASP's atomic spheres", "by_charge": {"+2": {"nearest_atoms_Å": {"Zr": [2.52, 2.85], "O": [2.61, 2.62, 2.63, 2.76, 2.78, 2.83, 2.83, 2.85, 2.87], "Si": [2.68]}, "largest_move_of_a_host_atom_Å": 2.15, "the_cell's_moment_μB": 0, "highest_filled_orbital": {"eV": -0.04, "percent_on_the_guest": 0}, "lowest_empty_orbital": {"eV": 4.36, "percent_on_the_guest": 0}}, "0": {"nearest_atoms_Å": {"O": [2.32, 2.34, 2.35, 2.4, 2.54, 2.72, 2.86], "Zr": [2.52, 2.69], "Si": [2.57, 2.86, 2.89]}, "largest_move_of_a_host_atom_Å": 0.61, "the_cell's_moment_μB": 0, "highest_filled_orbital": {"eV": 0.33, "percent_on_the_guest": 14}, "lowest_empty_orbital": {"eV": 4.81, "percent_on_the_guest": 1}}, "-1": {"is_settled": false, "nearest_atoms_Å": {"O": [2.36, 2.36, 2.37, 2.38, 2.63, 2.63], "Si": [2.5, 2.86, 2.86], "Zr": [2.54, 2.8, 2.8]}, "largest_move_of_a_host_atom_Å": 0.56, "the_cell's_moment_μB": 1, "moment_on_the_guest_μB": -0.01, "highest_filled_orbital": {"eV": 4.62, "percent_on_the_guest": 0}, "lowest_empty_orbital": {"eV": 5.22, "percent_on_the_guest": 0}}, "-2": {"is_settled": false, "nearest_atoms_Å": {"O": [2.37, 2.39, 2.45, 2.53, 2.83, 2.91, 2.92, 2.93, 2.94], "Zr": [2.68], "Si": [2.77, 2.83]}, "largest_move_of_a_host_atom_Å": 1.2, "the_cell's_moment_μB": 0, "highest_filled_orbital": {"eV": 2.75, "percent_on_the_guest": 0}, "lowest_empty_orbital": {"eV": 5.04, "percent_on_the_guest": 0}}}}, "HSE06": {"moments_and_shares": "Hirshfeld's and Voronoi's, in our DFT code", "by_charge": {"+2": {"is_settled": false, "nearest_atoms_Å": {"Zr": [2.52, 2.85], "O": [2.6, 2.62, 2.63, 2.76, 2.8, 2.83, 2.85, 2.85, 2.87], "Si": [2.67]}, "largest_move_of_a_host_atom_Å": 2.18, "the_cell's_moment_μB": 0, "highest_filled_orbital": {"eV": -0.04, "percent_on_the_guest": 0}, "lowest_empty_orbital": {"eV": 6.25, "percent_on_the_guest": 3}}, "0": {"is_settled": false, "nearest_atoms_Å": {"O": [2.32, 2.33, 2.34, 2.4, 2.53, 2.72, 2.87], "Zr": [2.52, 2.7], "Si": [2.57, 2.85, 2.89]}, "largest_move_of_a_host_atom_Å": 0.59, "the_cell's_moment_μB": 0, "highest_filled_orbital": {"eV": 0.33, "percent_on_the_guest": 12}, "lowest_empty_orbital": {"eV": 6.03, "percent_on_the_guest": 7}}, "-1": {"is_settled": false, "nearest_atoms_Å": {"O": [2.36, 2.36, 2.36, 2.36, 2.63, 2.63], "Si": [2.51, 2.85, 2.86], "Zr": [2.54, 2.81, 2.81]}, "largest_move_of_a_host_atom_Å": 0.56, "the_cell's_moment_μB": 1, "moment_on_the_guest_μB": 0.07, "highest_filled_orbital": {"eV": 5.3, "percent_on_the_guest": 8}, "lowest_empty_orbital": {"eV": 6.27, "percent_on_the_guest": 3}}, "-2": {"is_settled": false, "nearest_atoms_Å": {"O": [2.35, 2.36, 2.46, 2.54, 2.85, 2.91, 2.92, 2.93], "Zr": [2.69], "Si": [2.75, 2.83]}, "largest_move_of_a_host_atom_Å": 1.21, "the_cell's_moment_μB": 0, "highest_filled_orbital": {"eV": 3.07, "percent_on_the_guest": 0}, "lowest_empty_orbital": {"eV": 6.28, "percent_on_the_guest": 3}}}}, "DD-RSH-CAM": {"moments_and_shares": "Hirshfeld's and Voronoi's, in our DFT code", "by_charge": {"+2": {"is_settled": false, "nearest_atoms_Å": {"Zr": [2.53, 2.86], "O": [2.61, 2.61, 2.64, 2.79, 2.82, 2.82, 2.85, 2.86, 2.9], "Si": [2.67]}, "largest_move_of_a_host_atom_Å": 2.25, "the_cell's_moment_μB": 0, "highest_filled_orbital": {"eV": 0.04, "percent_on_the_guest": 0}, "lowest_empty_orbital": {"eV": 7.83, "percent_on_the_guest": 3}}, "0": {"is_settled": false, "nearest_atoms_Å": {"O": [2.31, 2.32, 2.33, 2.4, 2.53, 2.73, 2.88], "Zr": [2.52, 2.71], "Si": [2.58, 2.86]}, "largest_move_of_a_host_atom_Å": 0.57, "the_cell's_moment_μB": 0, "highest_filled_orbital": {"eV": 0.38, "percent_on_the_guest": 13}, "lowest_empty_orbital": {"eV": 7.56, "percent_on_the_guest": 7}}, "-1": {"is_settled": false, "nearest_atoms_Å": {"O": [2.34, 2.34, 2.36, 2.36, 2.63, 2.63], "Zr": [2.53, 2.81, 2.82], "Si": [2.54, 2.86, 2.87]}, "largest_move_of_a_host_atom_Å": 0.55, "the_cell's_moment_μB": 1, "moment_on_the_guest_μB": 0.07, "highest_filled_orbital": {"eV": 5.88, "percent_on_the_guest": 8}, "lowest_empty_orbital": {"eV": 7.5, "percent_on_the_guest": 3}}, "-2": {"is_settled": false, "nearest_atoms_Å": {"O": [2.35, 2.36, 2.44, 2.52, 2.86, 2.92, 2.94, 2.94], "Zr": [2.71], "Si": [2.75, 2.82]}, "largest_move_of_a_host_atom_Å": 1.21, "the_cell's_moment_μB": 0, "highest_filled_orbital": {"eV": 3.52, "percent_on_the_guest": 0}, "lowest_empty_orbital": {"eV": 7.8, "percent_on_the_guest": 3}}}}}, "structure": {"host": {"relaxed_in": "r²SCAN", "relaxed_by": "our DFT code", "origin_choice": 2, "cell": {"a": 6.623, "c": 5.988}, "sites": [["Zr", "4a", 0, 0.75, 0.125], ["Si", "4b", 0, 0.25, 0.375], ["O", "16h", 0, 0.066, 0.1958]], "starting_structure": "a measured one from the Crystallography Open Database"}, "defect_in_r²SCAN": {"supercell_vectors_Å": [[6.623, -6.623, 5.988], [6.623, 6.623, 5.988], [-6.623, -6.623, 5.988]], "the_16_nearest_atoms_from_the_guest_by_charge_Å": {"+2": [["Zr", -0.45, 2.32, 0.87], ["O", 0.78, 2.24, -1.07], ["O", 0.62, -1.82, -1.78], ["O", -0.48, -2.52, 0.56], ["Si", -0.73, -2.37, -1.02], ["O", -2.29, -0.63, 1.4], ["O", 2.76, -0.11, -0.25], ["O", -0.39, 0.82, 2.68], ["O", 1.62, -1.29, 1.94], ["Zr", -0.44, -1.35, 2.47], ["O", -1.64, 2.08, -1.05], ["O", -1.77, -1.42, -1.76], ["O", 1.63, 2.04, 1.28], ["Si", -0.43, 2.07, -2.14], ["Si", 2.83, -1.31, 0.85], ["O", -0.39, 0.78, -3.13]], "0": [["O", 2.02, 0.68, -0.93], ["O", -2.26, 0.54, -0.28], ["O", 0.37, -2.22, 0.69], ["O", 0.48, 1.99, 1.25], ["Zr", -1.83, -1.72, 0.18], ["O", -0.53, -1.76, -1.75], ["Si", 1.75, 1.88, 0.18], ["Zr", 1.62, -1.7, -1.33], ["O", -1.72, -0.4, 2.06], ["Si", -1.86, 1.71, -1.32], ["O", -0.54, 1.62, -2.3], ["Si", 1.56, -1.76, 1.69], ["Zr", -1.79, 1.73, 1.68], ["O", 1.47, -0.43, 2.64], ["O", 2.76, -1.62, 0.59], ["O", -1.75, 2.93, -0.24]], "-1, not settled": [["O", 0.39, -2.27, -0.51], ["O", -2.27, 0.39, 0.51], ["O", 0.56, 2.02, -1.11], ["O", 2.02, 0.55, 1.11], ["Si", 1.77, 1.77, 0.0], ["Zr", -1.8, -1.8, 0.0], ["O", -1.74, -0.53, -1.9], ["O", -0.52, -1.75, 1.9], ["Zr", -1.74, 1.62, -1.48], ["Zr", 1.63, -1.74, 1.48], ["Si", -1.84, 1.58, 1.51], ["Si", 1.58, -1.85, -1.51], ["O", -0.52, 1.5, 2.48], ["O", 1.5, -0.52, -2.48], ["O", -1.71, 2.8, 0.44], ["O", 2.81, -1.72, -0.44]], "-2, not settled": [["O", -0.21, 1.86, 1.45], ["O", 1.85, -0.04, -1.51], ["O", -0.19, -2.36, 0.63], ["O", -2.51, 0.19, -0.28], ["Zr", 1.15, -1.9, -1.5], ["Si", 1.11, 2.47, 0.6], ["Si", 1.05, -2.07, 1.62], ["O", -1.02, -1.96, -1.77], ["O", -1.04, 1.29, -2.39], ["O", 1.01, 2.54, -1.02], ["O", 2.22, 1.43, 1.27], ["O", 0.98, -0.79, 2.65], ["Zr", -2.25, -1.96, 0.12], ["Si", -2.3, 1.37, -1.37], ["O", 2.26, -1.95, 0.55], ["O", -2.18, -0.69, 2.03]]}}}, "notes": {"on all the methods": ["Where this defect is positive or negative, the Ar atom itself probably stays neutral, and the carriers lie mostly on the host's atoms, so those levels aren't Ar's own. It wasn't tested whether the same distortion would hold them without the Ar, and no barrier to it was calculated.", "Charges from +2 to −2 were calculated, in a supercell of 96 atoms whose images lie 11.1 Å apart. There, at one mean-value k-point, away from Γ, VASP relaxed 149 defect structures with PBEsol, and then, with r²SCAN, the best at each charge that the defect held. A relaxation stops, often at its first step in the second functional, once it is predicted to gain under 4 meV more in the first or 8 meV in the second (16 after its first step), and that gain is counted. One that runs out of steps may have up to 50 meV left. The size correction (after Kumagai and Oba) uses a static permittivity of 11.9 to 12.6 by axis. Of the structures in PBEsol, 112 began from random places, at charges of +2, +1, 0, −1 and −2, and one of these came to no usable end. An earlier best structure at each such charge was also relaxed further in PBEsol, towards a tolerance of 0.2 meV. Where PBEsol left other forms near the best there, the lowest few were relaxed in r²SCAN too. Last, five in PBEsol began from the best structure of a nearby charge. That stage, with its finds carried to nearby charges, lowered the first supercell's own state by 1.54 eV at +2, 0.06 eV at +1 and 0.53 eV at −2. Since the first supercell's size can decide between close structures, one more of them, at a charge of 0, was relaxed in r²SCAN in a larger one too. No clearly lower state came of that.", "Only its likeliest places and some random ones were calculated, so a lower one may have been missed.", "A guest that takes a host atom's site, and leaves that atom between the others, can count as this defect too, but the search often misses such forms. The values aren't compared with those of the two as separate defects, which may cost less.", "At a charge of +2 it has in effect taken one O's site in the first supercell, so the atom without a site is the host's.", "Only the nearest neighbours are listed, so longer bonds may be left out.", "Every value leaves out spin–orbit coupling, which in r²SCAN hardly changes the host's gap.", "The host was relaxed with its symmetry kept. On a coarser k-mesh that both codes took, VASP's gap with the supercell's PAW files differs from our DFT code's in HSE06 by +0.007 eV (+0.1%), and in DD-RSH-CAM by +0.024 eV (+0.3%).", "DD-RSH-CAM's share of exact exchange comes from the electronic permittivity in r²SCAN, and wasn't made self-consistent. Fitted to the screening in the random-phase approximation on r²SCAN's bands, its inverse range is 1.47 Å⁻¹.", "The search can still miss a lower structure. In 91 settled defects of a random sample, twelve further random starting structures at each charge that they held lowered the least energy at some Fermi level by over 0.1 eV in 11, in r²SCAN's first supercell. The median of those falls was 0.4 eV (17% of the gap), and the largest 1.9 eV. Counting unstable charges too, 27 of 424 states fell by over 0.1 eV. This record's search had one more round than was tested there, and how often that still misses a structure wasn't measured.", "At a charge of +1, the search's last stage replaced its earlier state, for a gain of under 0.5 eV. That earlier state could still be the lower in a larger supercell or a hybrid.", "To scale any error here, 0.1 eV is 1.6% of this crystal's gap in HSE06. The tests and other runs of ours that the methods' notes cite mostly used earlier builds of the programs."], "on r²SCAN": ["Aligned by the mean electrostatic potential, HSE06's valence-band top lies 0.82 eV below r²SCAN's, and its conduction-band bottom 0.40 eV above r²SCAN's, whose gap is 5.23 eV with the supercell's settings. Unless it is said below, a deep level stays put while those edges move, so its depth changes by that edge's shift.", "With r²SCAN, VASP also relaxed the states that are stable or nearly so in a larger supercell, of 252 atoms whose images lie 14.5 Å apart, and corrected them likewise. That changed their energies by 0.00 eV at +2, −0.07 eV at +1, −0.12 eV at 0, −0.12 eV at −1 and −0.03 eV at −2. The results include those changes, while the structures and the relaxation that follows a capture are the first cell's. Any other charge takes the change of the nearest one that was repeated. Counting from the valence-band top, the first cell alone gave (+2/0) at 1.68 eV; (0/−1) at 5.62 eV; (−1/−2) at 5.84 eV. Not all of that is settled. A still larger cell might move the formation energy by up to as much again, either way.", "The level (+2/0) takes more than one electron at once (negative U), and there the charge +1 lies 0.35 eV higher.", "At a charge of 0, it has 6 O at 2.32 to 2.72 Å, 2 Zr at 2.52 to 2.69 Å and 1 Si at 2.57 Å. At a charge of −1, with one unpaired electron and 73% of the atoms' spin on two Zr, it has 6 O at 2.36 to 2.63 Å, 3 Si at 2.50 to 2.86 Å and 3 Zr at 2.54 to 2.80 Å. At a charge of +2, it has 2 Zr at 2.52 to 2.85 Å, 10 O at 2.61 to 2.91 Å and 2 Si at 2.68 to 3.01 Å, and one O atom has moved 2.2 Å away from it, and two O have formed a bond of 1.54 Å. At a charge of −2, it has 5 O at 2.37 to 2.83 Å, 1 Zr at 2.68 Å and 2 Si at 2.77 to 2.83 Å, and one Si atom has moved 1.2 Å away from it.", "At a charge of +2 the defect can capture an electron from the conduction-band bottom, which frees 4.48 eV. The atoms then rearrange, by 12.6 amu^½ Å in mass-weighted distance. An atom moves by 1.5 Å or more, even to the nearest copy of the final structure. Any error in HSE06's gap passes into these energies. This capture is at the level (+2/+1), 1.97 eV above the valence-band top and 4.48 eV below the conduction-band bottom. That isn't among the levels above, since the state at a charge of +1 misses being stable by 0.35 eV where it comes nearest. In that state, with one unpaired electron and 61% of the atoms' spin on one O, it has 5 O at 2.16 to 2.57 Å, 1 Si at 2.52 Å and 1 Zr at 2.56 Å, and one O atom has moved 0.9 Å away from it. With the atoms held, the captured electron's level lies near its band as the supercell's own run has that, which needn't be at the edge from which these energies count. So it may be mixed with that band's states, which would weaken the forces, and the relaxation energy, the phonons' energy, the Huang–Rhys factor, the barrier and any emission aren't settled. One pair of parabolas doesn't describe so long a move, so the phonons' energy, the Huang–Rhys factor and the barrier can't be trusted. The electron is taken from its band's edge, though by this method it first traps itself in this crystal, by 0.57 eV, which would lower the zero-phonon line by as much. In our tests of an earlier version of this method in GaN, emission peaks were 0.15 to 0.9 eV too low, or 4 to 26% of its gap.", "At a charge of −1, but for the move of the conduction-band bottom to HSE06's, electrons are bound hardly more deeply than in the perfect crystal, if at all, and may lie on the host. So that charge isn't counted. Whether a charge more negative than 0 is stable isn't known, since that turns on an energy that this method can't give.", "These numbers aren't settled, and are only for information. With the Fermi level at the valence-band top, the formation energy came out at 13.12 eV at a charge of −1 and 19.05 eV at −2. Counted from the valence-band top, the runs put the level (0/−1) at 5.61 eV and the level (−1/−2) at 5.93 eV.", "HSE06 often makes so wide a gap too narrow, by a few tenths of an eV or, in the widest, by over 2 eV, so levels may lie further from one edge or both than is given, and one just inside the true gap may be missed. The edges' error also passes into the formation energies of charged states, and of those with a shallow or localised carrier.", "At a charge of +2, some of the holes are in a bond between the host's own O atoms. In r²SCAN the lowest such bond that we found in the perfect crystal, calculated likewise, has its own level (+2/0) 0.14 eV below the valence-band top. To move two of the defect's holes into one far away would cost 3.51 eV at +2.", "The chemical potentials rest on energies at 0 K in r²SCAN, by our DFT code, of the elements, the host and any competing phases, each relaxed within its symmetry and searched for lower magnetic states in small cells. Those phases were picked from lists of known and predicted crystals by earlier calculations and learned potentials' estimates, so one may have been missed. Unmeasured cells that seem to be only the host with a little of the guest weren't counted.", "Between the charges +2 and 0 this Ar's Bader charge changes by only 0.05 e, so the carriers that make that difference probably lie mostly on the host's atoms.", "Between the charges 0 and −1 this Ar's Bader charge changes by only 0.07 e, so the carriers that make that difference probably lie mostly on the host's atoms.", "Between the charges −1 and −2 this Ar's Bader charge changes by only 0.07 e, so the carriers that make that difference probably lie mostly on the host's atoms."], "on HSE06": ["Our DFT code then relaxed the perfect cell and five of the defect's structures in HSE06, on the same lattice. The perfect cell's atoms moved by up to 0.01 Å, which gained 0.01 eV, and the defect's structures were given the same moves beforehand. The valence-band top and the gap of 6.46 eV are HSE06's by our DFT code for the crystal's own cell, whose atoms were relaxed likewise, but on a k-mesh and with its symmetry kept. That widened the gap by 0.01 eV.", "The study in r²SCAN has these doubts. At a charge of −1, but for the move of the conduction-band bottom to HSE06's, electrons are bound hardly more deeply than in the perfect crystal, if at all, and may lie on the host. So that charge isn't counted. Whether a charge more negative than 0 is stable isn't known, since that turns on an energy that this method can't give. The hybrid started only from its structures, so a level beside a charge of −1 isn't settled here either.", "At each structure's end our DFT code searched for a lower electronic state, with the net spin free. The atoms were held in that search, so it can miss a state that is lower only once they have moved. For the states that count it found none more than 0.03 eV lower.", "With r²SCAN, VASP also relaxed the states that are stable or nearly so in a larger supercell, of 252 atoms whose images lie 14.5 Å apart, and corrected them likewise. That changed their energies by 0.00 eV at +2, −0.07 eV at +1, −0.12 eV at 0, −0.12 eV at −1 and −0.03 eV at −2. HSE06 wasn't run in that cell, and its energies at those charges are given the same changes. Any other charge takes the change of the nearest one that was repeated.", "As the Fermi level rises through the gap, the defect's charge seems to go from +2 to 0, then −1, then −2. (+2/0) lies 1.73 eV above the valence-band top and 4.73 eV below the conduction-band bottom. It takes more than one electron at once (negative U), and there the charge +1 lies 0.50 eV higher. (0/−1) isn't settled, and came out 5.75 eV above the valence-band top and 0.71 eV below the conduction-band bottom. (−1/−2) isn't settled, and came out 5.87 eV above the valence-band top and 0.59 eV below the conduction-band bottom.", "Counting from the valence-band top, the study from r²SCAN's energies, in HSE06's gap of 6.45 eV on r²SCAN's structure, has (+2/0) at 1.62 eV; (0/−1) at 5.61 eV; (−1/−2) at 5.94 eV. Not all of that study's levels are settled.", "At a charge of 0, it has 6 O at 2.32 to 2.72 Å, 2 Zr at 2.52 to 2.70 Å and 1 Si at 2.57 Å. At a charge of −1, with one unpaired electron and 64% of the atoms' spin on two Zr, it has 6 O at 2.36 to 2.63 Å, 3 Si at 2.51 to 2.86 Å and 3 Zr at 2.54 to 2.81 Å. At a charge of +2, it has 2 Zr at 2.52 to 2.85 Å, 10 O at 2.60 to 2.92 Å and 2 Si at 2.67 to 3.01 Å, and one O atom has moved 2.2 Å away from it, and two O have formed a bond of 1.47 Å. At a charge of −2, it has 5 O at 2.35 to 2.85 Å, 1 Zr at 2.69 Å and 2 Si at 2.75 to 2.83 Å, and one Si atom has moved 1.2 Å away from it.", "The defect's own relaxation in HSE06 gained 0.07 eV at +2, 0.03 eV at +1, 0.01 eV at 0, 0.02 eV at −1 and 0.02 eV at −2.", "The following capture's numbers are only for information, and aren't settled, since its level isn't. At a charge of −1 the defect can capture a hole from the valence-band top, which frees 5.75 eV. The atoms then move, by 1.9 amu^½ Å in mass-weighted distance, and give 0.55 eV to phonons, so the emission peaks at 5.19 eV. Of that relaxation, 0.31 eV is the correction for the cell's size, mostly for the ions' polarisation beyond it. The motion and its forces are only those within the cell. By the forces that set off that motion, the phonons' mean energy is 84 meV, and so the Huang–Rhys factor is 6.6. That makes the band 0.51 eV wide at half its height in the cold, and 0.53 eV at 300 K. The two states' parabolas cross 12.1 eV up, which is the classical barrier to capture without light. Any error in HSE06's gap passes into these energies.", "HSE06 often makes so wide a gap too narrow, by a few tenths of an eV or, in the widest, by over 2 eV, so levels may lie further from one edge or both than is given, and one just inside the true gap may be missed.", "At a charge of +2, some of the holes are in a bond between the host's own O atoms. In HSE06 the lowest such bond that we found in the perfect crystal, calculated likewise, has its own level (+2/0) 0.01 eV below the valence-band top. To move two of the defect's holes into one far away would cost 3.47 eV at +2."], "on DD-RSH-CAM": ["Our DFT code then relaxed the perfect cell and five of the defect's structures in DD-RSH-CAM, on the same lattice. The perfect cell's atoms moved by up to 0.01 Å, which gained 0.12 eV, and the defect's structures were given the same moves beforehand. The valence-band top and the gap of 8.00 eV are DD-RSH-CAM's by our DFT code for the crystal's own cell, whose atoms were relaxed likewise, but on a k-mesh and with its symmetry kept. That narrowed the gap by 0.01 eV. DD-RSH-CAM's share of exact exchange falls from 100% at short range to 26% at long range, which is the inverse of the crystal's electronic permittivity, and is half way between at 0.3 Å. Where a band edge is made of d levels whose shell isn't full, DD-RSH-CAM's gap can be far too wide: by 1 to 3 eV in the monoxides from MnO to NiO (Liu et al., 2020, J. Phys.: Condens. Matter 32, 015502). In our tests it is 0.7 eV too wide in TiO₂, whose shell is empty, and in LiCoO₂, whose cobalt has no moment, it is 6.5 eV where HSE06 gives 4.2.", "The study in r²SCAN has these doubts. At a charge of −1, but for the move of the conduction-band bottom to HSE06's, electrons are bound hardly more deeply than in the perfect crystal, if at all, and may lie on the host. So that charge isn't counted. Whether a charge more negative than 0 is stable isn't known, since that turns on an energy that this method can't give. The hybrid started only from its structures, so a level beside a charge of −1 isn't settled here either.", "At each structure's end our DFT code searched for a lower electronic state, with the net spin free. The atoms were held in that search, so it can miss a state that is lower only once they have moved. For the states that count it found none more than 0.03 eV lower.", "With r²SCAN, VASP also relaxed the states that are stable or nearly so in a larger supercell, of 252 atoms whose images lie 14.5 Å apart, and corrected them likewise. That changed their energies by 0.00 eV at +2, −0.07 eV at +1, −0.12 eV at 0, −0.12 eV at −1 and −0.03 eV at −2. DD-RSH-CAM wasn't run in that cell, and its energies at those charges are given the same changes. Any other charge takes the change of the nearest one that was repeated.", "As the Fermi level rises through the gap, the defect's charge seems to go from +2 to 0, then −1, then −2. (+2/0) lies 2.83 eV above the valence-band top and 5.17 eV below the conduction-band bottom. It takes more than one electron at once (negative U), and there the charge +1 lies 0.35 eV higher. (0/−1) isn't settled, and came out 6.83 eV above the valence-band top and 1.16 eV below the conduction-band bottom. (−1/−2) isn't settled, and came out 7.01 eV above the valence-band top and 0.99 eV below the conduction-band bottom.", "Counting from the valence-band top, the study from r²SCAN's energies, in HSE06's gap of 6.4 eV, has (+2/0) at 1.62 eV; (0/−1) at 5.61 eV; (−1/−2) at 5.94 eV. That puts (+2/0) 4.83 eV, (0/−1) 0.83 eV and (−1/−2) 0.51 eV below HSE06's conduction-band bottom. Not all of that study's levels are settled.", "At a charge of 0, it has 6 O at 2.31 to 2.73 Å, 2 Zr at 2.52 to 2.71 Å and 1 Si at 2.58 Å. At a charge of −1, with one unpaired electron and 69% of the atoms' spin on two Zr, it has 6 O at 2.34 to 2.63 Å, 3 Zr at 2.53 to 2.82 Å and 1 Si at 2.54 Å. At a charge of +2, it has 2 Zr at 2.53 to 2.86 Å, 10 O at 2.61 to 2.93 Å and 2 Si at 2.67 to 3.04 Å, and one O atom has moved 2.3 Å away from it, and two O have formed a bond of 1.44 Å. At a charge of −2, it has 5 O at 2.35 to 2.86 Å, 1 Zr at 2.71 Å and 2 Si at 2.75 to 2.82 Å, and one Si atom has moved 1.2 Å away from it.", "The defect's own relaxation in DD-RSH-CAM gained 0.23 eV at +2, 0.10 eV at +1, 0.05 eV at 0, 0.06 eV at −1 and 0.09 eV at −2.", "The following capture's numbers are only for information, and aren't settled, since one of its two states isn't counted as stable. At a charge of +2 the defect can capture an electron from the conduction-band bottom, which frees 4.82 eV. The atoms then rearrange, by 12.7 amu^½ Å in mass-weighted distance, and give 4.00 eV to phonons, so the emission peaks at 0.81 eV. Of that relaxation, 0.24 eV is the correction for the cell's size, mostly for the ions' polarisation beyond it. The motion and its forces are only those within the cell. An atom moves by 1.5 Å or more, even to the nearest copy of the final structure. By the forces that set off that motion, the phonons' mean energy is 27 meV, and so the Huang–Rhys factor is 147. That makes the band 0.78 eV wide at half its height in the cold, and 1.12 eV at 300 K. The two states' parabolas cross 0.04 eV up, which is the classical barrier to capture without light. Any error in DD-RSH-CAM's gap passes into these energies. This capture is at the level (+2/+1), 3.18 eV above the valence-band top and 4.82 eV below the conduction-band bottom. That isn't among the levels above, since the state at a charge of +1 misses being stable by 0.35 eV where it comes nearest. In that state, with one unpaired electron and 76% of the atoms' spin on one O, it has 6 O at 2.15 to 2.60 Å, 1 Si at 2.54 Å and 1 Zr at 2.57 Å, and one O atom has moved 0.9 Å away from it.", "At a charge of +2, some of the holes are in a bond between the host's own O atoms. In DD-RSH-CAM the lowest such bond that we found in the perfect crystal, calculated likewise, has its own level (+2/0) 1.01 eV above the valence-band top. To move two of the defect's holes into one far away would cost 3.64 eV at +2."]}, "run_times": ["HSE06 single point, with a search for lower states, in our DFT code (96 atoms): 385 s on 8 vCPUs (AMD EPYC).", "HSE06 relaxation, with a search for lower states, in our DFT code, 2 runs (96 to 97 atoms): 219 to 1,385 s each on 8 vCPUs (AMD EPYC, Intel Xeon).", "HSE06 band edges of the host in our DFT code (12 atoms): 14 s on 16 vCPUs (AMD EPYC).", "HSE06 relaxation of the host's own cell in our DFT code (12 atoms): 37 s on 8 vCPUs (Intel Xeon).", "HSE06 band edges of the host in our DFT code (12 atoms): 145 s on 8 vCPUs (Intel Xeon).", "HSE06 relaxation, with a search for lower states, in our DFT code, 3 runs (97 atoms): 20 to 33 s each on one H200.", "HSE06 relaxation, with a search for lower states, in our DFT code, 2 runs (97 atoms): 20 to 28 s each on one H100.", "DD-RSH-CAM single point, with a search for lower states, in our DFT code (96 atoms): 680 s on 8 vCPUs (AMD EPYC).", "DD-RSH-CAM relaxation, with a search for lower states, in our DFT code, 2 runs (96 to 97 atoms): 500 to 1,268 s each on 8 vCPUs (AMD EPYC).", "DD-RSH-CAM band edges of the host in our DFT code (12 atoms): 18 s on 16 vCPUs (AMD EPYC).", "DD-RSH-CAM relaxation of the host's own cell in our DFT code (12 atoms): 68 s on 8 vCPUs (AMD EPYC).", "DD-RSH-CAM band edges of the host in our DFT code (12 atoms): 216 s on 8 vCPUs (Intel Xeon).", "DD-RSH-CAM relaxation, with a search for lower states, in our DFT code, 3 runs (97 atoms): 33 to 53 s each on one H100.", "DD-RSH-CAM relaxation, with a search for lower states, in our DFT code, 2 runs (97 atoms): 30 to 50 s each on one H200.", "HSE06 single point, with a search for lower states, in our DFT code (97 atoms): 12 s on one H100.", "DD-RSH-CAM single point, with a search for lower states, in our DFT code (97 atoms): 42 s on one H100.", "HSE06 single point of a reference in our DFT code (1 atoms): 6 s on 8 vCPUs (AMD EPYC).", "r²SCAN single point, with a search for lower states, in our DFT code, 5 runs (96 to 97 atoms): 43 to 177 s each on 8 vCPUs (AMD EPYC, Intel Xeon).", "r²SCAN single point of a reference in our DFT code (1 atoms): 6 s on 8 vCPUs (Intel Xeon).", "G₀W₀ of the host in our DFT code (12 atoms): 8 s on 16 vCPUs (AMD EPYC).", "G₀W₀ of a doped supercell in our DFT code, 3 runs (97 atoms): 65 to 108 s each on 16 vCPUs (AMD EPYC)."]}